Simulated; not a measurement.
{"property": "binding of a point defect to a dislocation", "host": "AlAs", "host_structure": "zinc-blende", "dislocation": "90° Shockley partial", "burgers_vector": "1/6⟨112⟩, 2.32 Å long", "line": "⟨110⟩", "glide_plane": "{111}", "core": "As core", "form": "glide set, with the double-period reconstruction", "defect": "O in place of As", "series": ["Substitutes for As, and its vacancy, at the 90° Shockley partial (As core; double period) in AlAs, by defect", "O in place of As at the dislocations of AlAs, by dislocation"], "definition": "The defect's energy in the perfect crystal less that at its best place found at the core, each over the same cell without it, so that a positive value means attraction. The defect is defined by the atoms added and removed, and may take any shape. The main value has the Fermi level at the middle of each method's own gap, and on each side the charge that HSE06 makes stable there, among those found. The cores' own bands keep their filling.", "cell": "A periodic cell of 576 atoms, 16.1 Å long along the line, has two straight dislocations of opposite sign, joined by a ribbon of intrinsic stacking fault. Each lies 20 Å from the nearest other, and the cell was strained to cancel its mean stress, except along the line. The two cores are chemically unlike, and can carry opposite charges, which shifts each one's electrostatic potential. One dislocation takes the defect.", "method": "Plane-wave PAW DFT in our DFT code, at 0 K, with no vibrations or spin–orbit coupling. Every run has a cutoff of 330 eV (the middle of its fade, and below the program's default for many elements), with our DFT code's larger frozen core for As, and Gaussian smearing of 0.01 eV. r²SCAN relaxed the structures, at its own lattice. The values in HSE06 and a dielectric-dependent r²SCAN hybrid (12.1% exact exchange, which is 1/ε∞ in r²SCAN) are single points on those. Each supercell's energy follows our DFT code's search for lower electronic states, magnetic ones included. The reference is a perfect supercell of 576 atoms with the same length along the line. Forces are under 0.02 eV/Å, at the k-point (¼, ¼, ¼). Charged cells have Kumagai and Oba's correction, with r²SCAN's static permittivity (a mean of 10.3), and the two cells are aligned by the potential at the atoms farthest from the cores. A charge counts only where our own test finds its carriers bound to the defect, and not spread through the cell or along a core. A carrier that only a hybrid's own relaxation would trap is missed.", "search": "At the core the learned potential PET-MAD made 64 relaxations, from unlike sites and from random leaps. At each charge of the main search another learned potential relaxed 44 starts. DFT relaxed 23 structures: the lowest of those and some sites picked for their strain or bonding, and at other charges its own lowest and some with a bond opened. The perfect crystal was searched likewise, with 12 in DFT.", "known_errors": "This kind of calculation missed its small check against measurements. In Si, r²SCAN binds neutral O 44% and neutral B 90% more strongly than measured, and neutral Au 53% more weakly, though measurements average over sites. A weaker check of sites, mostly against images of nitride alloys, passed with 9 of 10: in eight cases in GaN, AlN and diamond (four from one experiment) r²SCAN puts the solute on the observed side of the core, as its size alone would, and in GaN it picks the dislocation that gathers more Al, but not the one that gathers more Mg. Binding energies in other hosts, and the charge levels, are unchecked. In 15 repeats, a cell with 1.8 times the atoms changed r²SCAN's binding by 0.025 eV (3%) on average, and by up to 0.08 eV (20%) for a charged dopant in GaAs. In 5, a longer line changed it by 0.016 eV (1%) on average. In 29 random cases, two searches from different seeds, one twice as wide and neither with exchanges of atoms, gave main values within 0.05 eV in 25. For a vacancy and an interstitial in SiC they differed by 0.6 and 0.7 eV (19 and 66%). In 6 cases the energy at some charge differed by over 0.1 eV, so the other charges and the levels are less sure. On 67 bindings in 14 semiconductors, r²SCAN in VASP differed by 0.024 eV (2%) on average, and at most by 0.18 eV (43%), for Cu in InP. That leaves out five in which VASP ended in another spin state, and those in which it gave no value. In 58 tests of r²SCAN, PBEsol and RPBE on small cells, these settings gave forces within 0.5% of those at 600 eV with the default cores.", "doubts": ["A charged defect's binding here includes the electrostatic potential of a charged line, which depends on the distance to the other core, and in a real crystal on its screening."], "charge": {"at_the_core": -1, "in_the_perfect_crystal": 1}, "binding_energy_eV": {"r²SCAN": 2.68, "HSE06": 2.43, "dielectric-dependent r²SCAN hybrid": 2.64}, "agreement": "All find attraction. They span 0.25 eV, or 10% of their mean size.", "by_charge": {"+1": {"r²SCAN at the core": "3 Al at 1.86–1.91 Å, 0.0 μB, and metastable, as freeing carriers to a band gains 0.07 eV", "r²SCAN in the perfect crystal": "3 Al at 1.93 Å, 0.0 μB"}, "0": {"r²SCAN at the core": "3 Al at 1.87–1.90 Å, 1.0 μB, and metastable, as freeing carriers to a band gains 0.95 eV", "r²SCAN in the perfect crystal": "3 Al at 1.90–1.91 Å, 1.0 μB"}, "−1": {"r²SCAN at the core": "3 Al at 1.85–1.92 Å, 0.0 μB", "r²SCAN in the perfect crystal": "3 Al at 1.84–1.97 Å, 0.0 μB", "binding_eV": {"r²SCAN": 3.3, "HSE06": 3.21}}, "−2": {"r²SCAN at the core": "3 Al at 1.85–1.92 Å, 1.0 μB, but not stable while the clean core is neutral, so the core itself may hold these carriers", "r²SCAN in the perfect crystal": "not calculated"}, "−3": {"r²SCAN at the core": "3 Al at 1.86–1.92 Å, 0.0 μB, but not stable while the clean core is neutral, so the core itself may hold these carriers", "r²SCAN in the perfect crystal": "leaves electrons in a band"}}, "charge_levels": {"about": "Transitions between the charges that count, in eV above the perfect crystal's valence edge, so with no shallow, hydrogen-like ones. HSE06 has only the charges that r²SCAN makes stable in or near its gap, at the core or in the crystal. The core's are given only within the window in which the clean core stays neutral, as judged by the clean array's bands and by opening a bond to trap two carriers. Here it's narrowed by a deeper trap, which separate runs found by relaxing a guest's charged form without the guest.", "r²SCAN": {"crystal's_gap": 1.81, "in_the_perfect_crystal": {"+1/0": 1.14, "0/−1": 1.29}, "window": [0.78, 0.96], "at_the_core": "none found", "binding_eV_with_the_Fermi_level_at_the_window's_ends": [2.43, 2.79]}, "HSE06": {"crystal's_gap": 2.09, "in_the_perfect_crystal": {"+1/0": 1.41, "0/−1": 1.45}, "window": [0.77, 1.23], "at_the_core": "none found", "binding_eV_with_the_Fermi_level_at_the_window's_ends": [1.88, 2.8]}}, "by_place": {"about": "r²SCAN's binding at each unlike place that it relaxed, with the charge +1 there and in the perfect crystal. It leaves out 4 where the defect didn't hold that charge or the other dislocation changed, which may be lower.", "columns": ["x from the core's middle (Å)", "y", "the clean site's volume (% over the crystal's)", "nearest atoms", "binding (eV)"], "rows": [[-1.8, -3.9, -6.1, "3 Al at 1.86–1.91 Å", 0.8], [-9.6, 9.4, 0.1, "3 Al at 1.93 Å", -0.04, "between the dislocations"], [0.8, 2.8, 6.3, "3 Al at 1.88–1.97 Å", -0.18]]}, "structures_in_r²SCAN": {"about": "Of the main states. Atoms are given in Å from the guest, with z along the line, and at the core y normal to {111}. The crystal's nearest neighbours are 2.46 Å apart. A Löwdin charge depends on its basis, and suits only a comparison of the two places.", "clean_core": {"period_ang": 8.03, "in_8.03_ang_of_line": {"rings_of_3_4_5_or_7_atoms": {"5": 4, "7": 8}, "atoms_without_their_four_usual_neighbours": {"As bonded to 3 Al and 1 As": 4}}, "shortest_and_longest_bonds_ang": {"Al–As": [2.39, 2.56], "As–As": [2.51, 2.51]}, "least_and_greatest_bond_angle_deg": [94, 133]}, "at_the_core": {"ang_from_the_core's_middle": 0.7, "side": "the extra half-plane's (compressed)", "clean_site's_Voronoi_volume_percent_over_the_crystal's": 2.0, "clean_site's_neighbours": {"Al": 3, "As": 1}, "electron's_potential_energy_at_the_clean_site_over_the_far_atoms'_eV": -1.09, "nearest_atoms": "3 Al at 1.85–1.92 Å", "ang_off_its_site": 0.89, "host_atoms_that_moved_over_0.3_bonds": 1, "Lowdin_charge_e": -0.82, "moment_added_to_the_cell_muB": 0.0, "charge_correction_eV": 0.06, "atoms": ["O 0.00 0.00 0.00", "Al 0.49 0.93 -1.52", "Al -0.12 -1.87 -0.01", "Al -0.14 0.82 1.73", "As 2.57 0.33 1.98", "As -2.73 0.26 1.79", "As 2.82 0.29 -2.02", "As -0.76 0.11 -3.43", "As 0.87 -2.88 2.03", "As 0.95 -3.00 -1.93", "As -2.31 -2.96 -0.14", "As -0.03 3.37 1.93", "As -3.05 0.13 -2.40", "As 0.02 3.42 -1.92", "Al -3.86 1.13 -0.19", "Al 3.87 1.15 0.02", "Al 3.14 -2.07 1.98", "Al 3.20 -2.15 -2.04", "Al -3.36 -2.14 1.88"]}, "in_the_perfect_crystal": {"nearest_atoms": "3 Al at 1.93 Å", "ang_off_its_site": 0.58, "host_atoms_that_moved_over_0.3_bonds": 0, "Lowdin_charge_e": -0.8, "moment_added_to_the_cell_muB": 0.0, "charge_correction_eV": 0.08, "atoms": ["O 0.00 0.00 0.00", "Al -1.14 0.81 1.32", "Al -0.19 -1.89 -0.32", "Al 1.72 0.81 -0.32", "As -0.24 0.17 3.51", "As 0.90 -3.04 1.56", "As 3.17 0.17 1.56", "Al -1.71 1.21 -2.97", "As 3.05 0.19 -2.37", "As 0.84 -2.94 -2.37", "As -1.37 3.31 1.44", "As -3.58 0.19 1.44", "As 1.95 3.31 -0.46", "As -2.48 -2.94 -0.46", "Al 3.23 -2.28 1.58", "Al -0.25 -2.28 3.59", "Al 2.07 1.00 3.59"]}}, "run_times": ["r²SCAN relaxation of the host alone in the dipole's cell, with a search for lower electronic states, in our DFT code (576 atoms): 30 s on one H100.", "a search of a defect's sites and shapes, with the learned potential PET-MAD, 2 runs (576 atoms): 167 to 926 s each on 16 vCPUs (AMD EPYC, Intel Xeon).", "r²SCAN relaxation of the defect in the dipole's cell, with a search for lower electronic states, in our DFT code, 23 runs (576 atoms): 30 to 255 s each on one H100.", "relaxations with a learned potential, and not DFT, 9 runs (576 atoms): 3 to 16 s each on one shared H100.", "r²SCAN relaxation of the host after the guest has left, in the dipole's cell, with a search for lower electronic states, in our DFT code, 4 runs (576 atoms): 43 to 55 s each on one H100.", "HSE06 single point of the defect in the dipole's cell, with a search for lower electronic states, in our DFT code, 3 runs (576 atoms): 53 to 54 s each on one H100.", "HSE06 single point of the host alone in the dipole's cell, with a search for lower electronic states, in our DFT code (576 atoms): 49 s on one H100.", "r²SCAN relaxation of carriers that the clean core traps, in the dipole's cell, with a search for lower electronic states, in our DFT code, 2 runs (576 atoms): 32 to 213 s each on one H100.", "HSE06 single point of carriers that the clean core traps, in the dipole's cell, with a search for lower electronic states, in our DFT code (576 atoms): 50 s on one H100.", "dielectric-dependent r²SCAN hybrid single point of the defect in the dipole's cell, with a search for lower electronic states, in our DFT code (576 atoms): 71 s on one H100.", "dielectric-dependent r²SCAN hybrid single point of the host alone in the dipole's cell, with a search for lower electronic states, in our DFT code (576 atoms): 77 s on one H100.", "r²SCAN relaxation of the host alone in the perfect supercell, with a search for lower electronic states, in our DFT code (576 atoms): 24 s on one H100.", "r²SCAN relaxation of the defect in the perfect supercell, with a search for lower electronic states, in our DFT code, 12 runs (576 atoms): 28 to 65 s each on one H100.", "HSE06 single point of the defect in the perfect supercell, with a search for lower electronic states, in our DFT code, 3 runs (576 atoms): 51 to 53 s each on one H100.", "HSE06 single point of the host alone in the perfect supercell, with a search for lower electronic states, in our DFT code (576 atoms): 50 s on one H100.", "dielectric-dependent r²SCAN hybrid single point of the defect in the perfect supercell, with a search for lower electronic states, in our DFT code (576 atoms): 70 s on one H100.", "dielectric-dependent r²SCAN hybrid single point of the host alone in the perfect supercell, with a search for lower electronic states, in our DFT code (576 atoms): 72 s on one H100."]}